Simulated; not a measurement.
{"formula": "Ba2Si5N8", "space_group": "Pmn2_1", "property": "point defect", "of": {"defect": "C on N's site", "site": ["N", "2a", 0, 0.5818, 0.0973]}, "method": {"name": "r²SCAN supercell at one k-point, searched from several starting structures in PBEsol, corrected for its size, and set against HSE06's band edges", "program": "VASP 6.6.1, with our DFT code for the band edges and the permittivity, and pydefect 0.10.1 for the correction", "known_error": "Twenty-four acceptors' levels were 0.26 eV from measured ones on average, and mostly too deep; formation energies were 0.5 eV off for Schottky and Frenkel pairs, nearly all in halides, and a like calculation of neutral oxygen vacancies was 0.8 eV off."}, "notes": ["The remaining notes are on the crystal's structure and ground state.", "The gap in r²SCAN is typically 20 to 30% too narrow, by our tests."], "caution": "Some of these results are doubtful; see the notes after them.", "structure": {"cell": {"a": 5.784, "b": 6.968, "c": 9.387}, "sites": [["Ba", "2a", 0, 0.1201, 0], ["Ba", "2a", 0, 0.1442, 0.3676], ["Si", "2a", 0, 0.5804, 0.9072], ["Si", "2a", 0, 0.6001, 0.4712], ["Si", "2a", 0, 0.9475, 0.6903], ["Si", "4b", 0.2493, 0.6639, 0.1887], ["N", "2a", 0, 0.4235, 0.6031], ["N", "2a", 0, 0.5818, 0.0973], ["N", "2a", 0, 0.8014, 0.8386], ["N", "2a", 0, 0.8242, 0.5327], ["N", "4b", 0.2383, 0.0947, 0.6982], ["N", "4b", 0.2469, 0.554, 0.3611]], "relaxed_in": "r²SCAN", "starting_structure": "a calculated one from the Materials Project"}, "values": {"host_band_gap_eV": 4.13, "stable_charges": [0, -1], "further_charges_may_be_stable": true, "transition_levels": [{"charges": "0/-1", "above_valence_band_eV": 1.44, "below_conduction_band_eV": 2.69}], "formation_energy_with_fermi_level_at_valence_band_top_eV": {"0": 1.56, "-1": 3.0}, "formation_energy_with_fermi_level_in_mid_gap_eV": 0.93, "growth_for_these_energies": {"favours_the_defect": "most", "chemical_potentials_from_elements_at_0_K_eV": {"C": 0.0, "N": -1.96}, "in_equilibrium_with": ["solid BaSiN₂ from the Materials Project", "solid BaC₈ from OQMD", "solid SiC from the Materials Project"]}, "unpaired_electrons": {"0": 1, "-1": 0}, "capture_of_a_carrier": {"charge_before": 0, "captures": "electron", "zero_phonon_line_eV": 2.69, "relaxation_energy_eV": 0.85, "mean_phonon_energy_meV": 82, "huang_rhys_factor": 10.3, "classical_barrier_to_nonradiative_capture_eV": 1.01, "emission_peak_if_radiative_eV": 1.84, "emission_width_at_300_K_eV": 0.65}}, "ground_state": {"method": "r²SCAN", "program": "our DFT code", "energy_above_hull_meV_per_atom": 0, "magnetic_order": "none"}, "notes_on_the_results": {"notes": ["Charges from +1 to −1 were calculated, in a supercell of 120 atoms whose images lie 11.7 Å apart. There, at one mean-value k-point, away from Γ, VASP relaxed eleven defect structures with PBEsol, and then, with r²SCAN, the best at each charge that the defect held. A relaxation stops, often at its first step in the second functional, once it is predicted to gain under 4 meV more in the first or 8 meV in the second, and that gain is counted. One that runs out of steps may have up to 50 meV left. The size correction (after Kumagai and Oba) uses a static permittivity of 10.2 to 12.2 by axis. Of three sites it is on the one that is lowest at a charge of −1, by 0.28 and 1.09 eV in PBEsol. Its other charges were started only there, and on another site its levels may differ. Of the six sites that N has, only three were calculated.", "Aligned by the mean electrostatic potential, HSE06's valence-band top lies 0.63 eV below r²SCAN's, and its conduction-band bottom 0.23 eV above r²SCAN's, whose gap is 3.27 eV with the supercell's settings. Unless it is said below, a deep level stays put while those edges move, so its depth changes by that edge's shift.", "At a charge of −1, it has 3 Si at 1.80 Å, where N had 3 Si at 1.78 Å. At a charge of 0, with one unpaired electron and 57% of the atoms' spin on one C, it has 3 Si at 1.83 Å, where N had 3 Si at 1.78 Å. At a charge of +1, it has 3 Si at 1.83 Å, where N had 3 Si at 1.78 Å.", "At a charge of 0 the defect can capture an electron from the conduction-band bottom, which frees 2.69 eV. The atoms then move, by 2.1 amu^½ Å in mass-weighted distance, and give 0.85 eV to phonons, so the emission peaks at 1.84 eV. Of that relaxation, 0.22 eV is the correction for the cell's size, mostly for the ions' polarisation beyond it. The motion and its forces are only those within the cell. By the forces that set off that motion, the phonons' mean energy is 82 meV, and so the Huang–Rhys factor is 10. That makes the band 0.62 eV wide at half its height in the cold, and 0.65 eV at 300 K. The two states' parabolas cross 1.0 eV up, which is the classical barrier to capture without light. Any error in HSE06's gap passes into these energies. Stiff modes rule the phonons' mean energy, so the Huang–Rhys factor is a lower bound. In our tests in GaN, this method's emission peaks were 0.15 to 0.9 eV too low.", "At a charge of +1, but for the move of the valence-band top to HSE06's, holes are bound hardly more deeply than in the perfect crystal, if at all, and may lie on the host. So that charge isn't counted. Whether a charge more positive than 0 is stable isn't known, since that turns on an energy that this method can't give.", "These numbers aren't settled, and are only for information. With the Fermi level at the valence-band top, the formation energy came out at 1.27 eV at a charge of +1. Counted from the valence-band top, the runs put the level (+1/0) at 0.29 eV.", "N₂ is taken as no richer than at 1000 K and 1 bar, and all else is at 0 K. With the Fermi level less than 1.13 eV below the conduction-band bottom its energy is below zero, so it would form until it had pushed the Fermi level back.", "Only the nearest neighbours are listed, so longer bonds may be left out. HSE06 often makes so wide a gap too narrow, by a few tenths of an eV or, in the widest, by over 2 eV, so levels may lie further from one edge or both than is given, and one just inside the true gap may be missed. The edges' error also passes into the formation energies of charged states, and of those with a shallow or localised carrier."]}, "run_times": {"this_property": ["Our DFT code, r²SCAN single point (30 atoms, 24 k-points): 14 s on 4 vCPUs (AMD EPYC).", "Our DFT code, HSE06 single point with band energies (30 atoms, 18 k-points, bands at 2 k-points): 1.9 min on 16 vCPUs (AMD EPYC).", "Our DFT code, r²SCAN single point with band energies (30 atoms, 75 k-points, bands at 4 k-points): 9 s on 16 vCPUs (AMD EPYC).", "Our DFT code, r²SCAN DFPT Γ-point phonons, permittivity and Born charges with their ground state (30 atoms, 24 k-points, further k-points of its own for the field's response): 82 s on 16 vCPUs (AMD EPYC).", "pydefect, finite-size charge corrections, 12 runs: 2 to 4 s each on 4 vCPUs (AMD EPYC), summing to 35 s.", "Its runs, timed or not, include those on the perfect crystal, and any on an element, but not those behind its hull of competing phases."]}}